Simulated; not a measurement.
{"formula": "Sc2S3", "space_group": "P-1", "property": "point defect", "of": {"defect": "F on S's site", "site": ["S", "2i", 0.3467, 0.218, 0.3815]}, "method": {"name": "r²SCAN supercell at one k-point, searched from several starting structures in PBEsol, corrected for its size, and set against HSE06's band edges", "program": "VASP 6.6.1, with our DFT code for the band edges and the permittivity, and pydefect 0.10.1 for the correction"}, "notes": ["Only the nearest neighbours are listed, so longer bonds may be left out.", "The remaining notes are on the crystal's structure and ground state.", "The gap in r²SCAN is typically 20 to 30% too narrow, by our tests."], "caution": "Some of these results are doubtful; see the notes after them.", "structure": {"cell": {"a": 6.41, "b": 6.409, "c": 12.266, "alpha": 79.98, "beta": 85.02, "gamma": 60.04}, "sites": [["Sc", "1a", 0, 0, 0], ["Sc", "1g", 0, 0.5, 0.5], ["Sc", "2i", 0.3324, 0.3327, 0], ["Sc", "2i", 0.3329, 0.8409, 0.4778], ["Sc", "2i", 0.3349, 0.7474, 0.7531], ["S", "2i", 0.0086, 0.7069, 0.8806], ["S", "2i", 0.0258, 0.1134, 0.6186], ["S", "2i", 0.3214, 0.4858, 0.6185], ["S", "2i", 0.3335, 0.0309, 0.8806], ["S", "2i", 0.343, 0.6171, 0.1213], ["S", "2i", 0.3467, 0.218, 0.3815]], "relaxed_in": "r²SCAN", "starting_structure": "a guess, made by putting other elements into another crystal's structure, and relaxing or resizing it with learned potentials"}, "values": {"host_band_gap_eV": 2.23, "stable_charges": [1, 0], "transition_levels": [{"charges": "+1/0", "above_valence_band_eV": 2.19, "below_conduction_band_eV": 0.04, "kind": "shallow donor"}], "formation_energy_with_fermi_level_at_valence_band_top_eV": {"+1": -0.85, "0": 1.34}, "formation_energy_with_fermi_level_in_mid_gap_eV": 0.27, "growth_for_these_energies": {"favours_the_defect": "most", "chemical_potentials_from_elements_at_0_K_eV": {"F": -4.72, "S": -1.73}, "in_equilibrium_with": ["solid ScF₃ from the Materials Project", "solid Sc₃S₄ (structure by analogy)"]}}, "ground_state": {"method": "r²SCAN", "program": "our DFT code", "energy_above_hull_meV_per_atom": 12, "magnetic_order": "none"}, "notes_on_the_results": {"notes": ["Charges from +1 to −1 were calculated, in a supercell of 60 atoms whose images lie 11.1 Å apart. There, at one mean-value k-point, away from Γ, VASP relaxed twelve defect structures with PBEsol, and then, with r²SCAN, the best at each charge that the defect held. A relaxation stops, often at its first step in the second functional, once it is predicted to gain under 4 meV more in the first or 8 meV in the second, and that gain is counted. One that runs out of steps may have up to 50 meV left. The size correction (after Kumagai and Oba) uses a static permittivity of 19 to 20 by axis. Of three sites it is on the one that is lowest at a charge of +1, by 0.10 and 0.22 eV in PBEsol. Its other charges were started only there, and on another site its levels may differ. Of the six sites that S has, only three were calculated.", "Aligned by the mean electrostatic potential, HSE06's valence-band top lies 0.30 eV below r²SCAN's, and its conduction-band bottom 0.32 eV above r²SCAN's, whose gap is 1.61 eV with the supercell's settings. Unless it is said below, a deep level stays put while those edges move, so its depth changes by that edge's shift.", "The level (+1/0) is shallow: no deeper state of its electron was found by a search that began in PBEsol, and a hydrogen-like model with a calculated band mass of 1.1 free-electron masses binds it by roughly 0.039 eV.", "At a charge of +1, it has 3 Sc at 2.20 to 2.37 Å, where S had 4 Sc at 2.54 to 2.64 Å (of which 1 Sc is now 3.41 Å away), and lies 0.7 Å off the site.", "At a charge of −1 the extra electrons spread widely from each of the search's usual starting structures that settled in PBEsol, whose conduction band lies too low. So four distorted starting structures were relaxed again at a k-point where that band lies 0.07 eV higher. None gave a settled structure with those electrons localised in the gap. A DX centre isn't ruled out.", "F₂ is taken as no richer than at 1000 K and 1 bar, and all else is at 0 K. With the Fermi level less than 0.85 eV above the valence-band top its energy is below zero, so it would form until it had pushed the Fermi level back.", "The remaining notes are on the crystal's structure and ground state.", "The crystal lies 12 meV per atom above another structure of this formula, one from the Materials Project in space group Fddd."], "on_the_method": {"known_error": "Twenty donors' levels were 0.15 eV from measured ones on average, but the seven deeper than 0.1 eV were 0.4 off and the worst 1.4; formation energies were 0.5 eV off for Schottky and Frenkel pairs, nearly all in halides, and a like calculation of neutral oxygen vacancies was 0.8 eV off."}}, "run_times": {"this_property": ["Our DFT code, r²SCAN single point (20 atoms, 24 k-points): 12 s on 4 vCPUs (AMD EPYC).", "Our DFT code, HSE06 single point with band energies (20 atoms, 30 k-points, bands at 5 k-points): 3.9 min on 32 vCPUs (AMD EPYC).", "Our DFT code, r²SCAN single point with band energies (20 atoms, 60 k-points, bands at 4 k-points): 14 s on 16 vCPUs (AMD EPYC).", "Our DFT code, r²SCAN DFPT Γ-point phonons, permittivity and Born charges with their ground state (20 atoms, 40 k-points, further k-points of its own for the field's response): 1.8 min on 16 vCPUs (AMD EPYC).", "pydefect, finite-size charge corrections, 11 runs: 2 to 3 s each on 4 vCPUs (AMD EPYC), summing to 27 s.", "Its runs, timed or not, include those on the perfect crystal, and any on an element, but not those behind its hull of competing phases."]}}